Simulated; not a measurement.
{"formula": "Hf3Co4As4", "space_group": "Pm", "property": "relaxed structure and formation energy", "method": {"name": "r²SCAN", "program": "dft", "known_error": "On magnetic metals in our tests, it missed measured formation enthalpies by 0.08 eV per atom and volumes by 2% on average. Its competing phases and elements may have used any of our builds. Put on one zero, their energies agreed within 0.13 meV per atom in nine of ten, but about one magnetic run in fifty ended in another state."}, "notes": ["A learned potential took the relaxation's first steps, and DFT finished it. No distortion of lower symmetry was looked for, except any that an order of spins or orbitals brings, so the crystal may be unstable against one.", "The values with spin–orbit coupling rest on a further run, with no atom moved and the spins started along c. All the others leave it out.", "The hull is built from a list of measured and predicted phases of these elements, in the same method. Most of those were relaxed by a learned potential and then loosely by DFT, which in a few left the potential's cell as it was.", "In our tests the cohesive energies of 22 transition metals missed by 0.4 eV per atom on average, and a compound carries its elements' errors in proportion.", "The states at the Fermi level are averaged over about 0.1 eV.", "A label such as Hf1 counts that element's sites, in the structure's order.", "Our list of phases has no other structure of this formula, so none was compared.", "r²SCAN puts the magnetic metals Cr, Fe and Co too low in energy beside many of their compounds, so one that has been made can seem unstable, most of all where that element is among its competing phases. In our tests, the formation energies of CoSb, Co₂P, Zr₂Co, HfCo₂, FeGe, FeSi and Cr₃Si lay about 0.1 to 0.2 eV per atom above measured ones, but those of Pt's alloys with Cr or Fe (CrPt₃, FePt, FePt₃ and Fe₃Pt) lay about as far below.", "r²SCAN can give a metal moments that are too large, or that the real one lacks, and can choose the wrong order."], "caution": "Some of these results are doubtful; see the notes after them.", "values": {"formation_energy_eV_per_atom": -0.629, "energy_above_hull_meV_per_atom": 78, "cohesive_energy_eV_per_atom": 5.13, "band_gap_eV": 0.0, "states_at_fermi_level_per_eV_per_atom": 0.35, "unenhanced_sommerfeld_coefficient_mJ_per_K2_per_mol_of_atoms": 0.82, "density_g_per_cm3": 10.35, "volume_Å3_per_atom": 15.63, "magnetic_order": "ferromagnetic", "kind_of_order_is_decided_in_this_method": false, "net_moment_μB_per_formula_unit": 3.53, "formation_energy_with_spin_orbit_eV_per_atom": -0.629, "band_gap_with_spin_orbit_eV": 0.0, "states_at_fermi_level_with_spin_orbit_per_eV_per_atom": 0.34, "dimensions_of_bonding": 3, "is_polar": true, "nearest_neighbours_Å": {"Co–As": 2.31, "Hf–As": 2.63, "Hf–Co": 2.73}, "neighbours": {"Hf1": "5 As (1 at 2.63, 2 at 2.68 and 2 at 2.74 Å), 6 Co at 2.80 to 2.97 Å and 2 Hf at 3.27 and 3.35 Å [1 more As at 3.60 Å]", "Hf2": "6 Co at 2.73 to 2.89 Å, 5 As (2 at 2.75, 2 at 2.79 and 1 at 2.82 Å) and 4 Hf (1 at 3.27, 2 at 3.33 and 1 at 3.35 Å) [1 more As at 3.57 Å]", "Hf3": "6 Co at 2.73 to 3.02 Å, 5 As (2 at 2.75, 2 at 2.76 and 1 at 2.78 Å) and 2 Hf at 3.33 Å [1 more As at 3.21 Å]", "Co1": "4 As (2 at 2.32, 1 at 2.40 and 1 at 2.43 Å), 4 Hf (3 at 2.73 and 1 at 2.92 Å) and 2 Co at 2.73 Å [CoAs₄ tetrahedron, angles 105 to 113°]", "Co2": "4 As (2 at 2.31, 1 at 2.34 and 1 at 2.38 Å), 4 Hf (1 at 2.80, 1 at 2.87 and 2 at 3.02 Å) and 2 Co at 2.87 Å", "Co3 and Co4": "4 As at 2.40 to 2.50 Å, 5 Hf at 2.75 to 2.97 Å and 2 Co at 2.73 to 2.87 Å", "As1 and As2": "4 Co at 2.34 to 2.43 Å and 3 Hf at 2.63 to 2.82 Å", "As3": "4 Co (2 at 2.32, 1 at 2.40 and 1 at 2.50 Å) and 4 Hf (2 at 2.68 and 2 at 2.79 Å)", "As4": "4 Co (2 at 2.31, 1 at 2.41 and 1 at 2.47 Å) and 5 Hf (2 at 2.74, 2 at 2.75 and 1 at 2.78 Å)"}, "lowest_mixture_of_other_formulas": [{"formula": "HfCoAs", "space_group": "F-43m", "share_of_atoms": 0.818, "formation_energy_eV_per_atom": -0.818, "structure_is_from": "Alexandria"}, {"formula": "CoAs2", "space_group": "P2_1/c", "share_of_atoms": 0.136, "formation_energy_eV_per_atom": -0.277, "structure_is_from": "the Materials Project"}, {"formula": "Co", "share_of_atoms": 0.045}], "energy_above_that_mixture_meV_per_atom": 78}, "structure": {"cell": {"a": 6.294, "b": 3.854, "c": 7.087, "beta": 91.08}, "sites": [["Hf", "1a", 0, 0, 0], ["Hf", "1a", 0.4902, 0, 0.8571], ["Hf", "1b", 0.5254, 0.5, 0.4765], ["Co", "1a", 0.3903, 0, 0.2302], ["Co", "1a", 0.8578, 0, 0.6239], ["Co", "1b", 0.1766, 0.5, 0.7317], ["Co", "1b", 0.6652, 0.5, 0.1118], ["As", "1a", 0.2207, 0, 0.5352], ["As", "1a", 0.765, 0, 0.3021], ["As", "1b", 0.2859, 0.5, 0.0725], ["As", "1b", 0.7924, 0.5, 0.7933]], "relaxed_in": "r²SCAN", "before_relaxation": {"source": "a calculated one from the Open Quantum Materials Database", "space_group": "Pm", "cell": {"a": 6.318, "b": 3.833, "c": 7.151, "beta": 91.03}, "sites": [["Hf", "1a", 0, 0, 0], ["Hf", "1a", 0.487, 0, 0.8579], ["Hf", "1b", 0.5309, 0.5, 0.4811], ["Co", "1a", 0.3958, 0, 0.2333], ["Co", "1a", 0.8657, 0, 0.6222], ["Co", "1b", 0.1802, 0.5, 0.7378], ["Co", "1b", 0.6683, 0.5, 0.1119], ["As", "1a", 0.2227, 0, 0.5361], ["As", "1a", 0.7708, 0, 0.3044], ["As", "1b", 0.2827, 0.5, 0.0834], ["As", "1b", 0.793, 0.5, 0.7928]]}}, "notes_on_the_results": {"notes": ["Another state ties with parallel spins, which are shown by convention.", "Through its 5 As, Hf1 shares edges with 4 Hf and 6 Co, and corners with 8 Hf (Hf–As–Hf 133 to 137°) and 8 Co. Through its 5 As, Hf2 shares edges with 6 Hf and 6 Co, and corners with 4 Hf (Hf–As–Hf 135 to 137°) and 8 Co. Through its 5 As, Hf3 shares edges with 4 Hf and 6 Co, and corners with 4 Hf (Hf–As–Hf 133 to 135°) and 8 Co. Through its 4 As, Co1 shares edges with 4 Hf and 2 Co, and corners with 6 Hf and 8 Co (Co–As–Co 113 to 132°). Through its 4 As, Co2 shares edges with 4 Hf and 2 Co, and corners with 8 Hf and 8 Co (Co–As–Co 113 to 132°). Through their 4 As, Co3 and Co4 each share edges with 5 Hf and 2 Co, and corners with 5 Hf and 8 Co (Co–As–Co 105 to 127°).", "The formation energy is relative to hcp Hf, ferromagnetic fcc Co (lower in r²SCAN than its usual form) and black As (not its usual form).", "The magnetic order is undecided, since the lowest states are too close to rank with confidence."]}, "run_times": {"relaxation_and_ground_state": ["The learned potential PET-OMat, first guess at the structure, which DFT may not use (11 atoms): 9 s on 4 vCPUs (Intel Xeon).", "r²SCAN single point, 2 runs (11 atoms): 27 s (280 k-points, light settings) and 32 s (48 k-points, spin-polarised) on 4 vCPUs.", "r²SCAN single point, 37 runs (spin-polarised): from 19 s (11 atoms, 294 k-points, light settings) to 3.5 min (22 atoms, 147 k-points, light settings) on 16 vCPUs, summing to 47 min.", "r²SCAN relaxation, 4 runs (spin-polarised): from 50 s (11 atoms, 216 k-points, 5 steps) to 7.8 min (22 atoms, 120 k-points, 7 steps) on 16 vCPUs, summing to 13 min.", "r²SCAN single point, 3 runs (spin-polarised, light settings): from 2.7 min (22 atoms, 144 k-points) to 5.9 min (11 atoms, 280 k-points) on 16 vCPUs, summing to 14 min.", "r²SCAN single point, 2 runs (22 atoms, spin-polarised, light settings): 2.7 min (144 k-points) and 6.8 min (147 k-points) on 32 vCPUs (AMD EPYC).", "r²SCAN single point with band energies (11 atoms, 512 k-points, bands at 365 k-points, spin-polarised): 66 s on 16 vCPUs (AMD EPYC).", "r²SCAN single point with density of states (11 atoms, 96 k-points, 768-point k-mesh for the density of states, spin-polarised): 38 s on 16 vCPUs (AMD EPYC).", "r²SCAN+SOC single point with density of states (11 atoms, 96 k-points, 768-point k-mesh for the density of states): 5.8 min on 16 vCPUs (Intel Xeon).", "Together these used 27 vCPU-hours."]}}